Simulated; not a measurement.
{"material": "Si/Si₀.₁₈₇₅Ge₀.₈₁₂₅ on Si(001)", "family": "junctions of silicon, germanium and tin", "design": {"substrate": "Si", "face": "001", "first": "Si", "second": "Si0.1875Ge0.8125"}, "junction": "Si/Si₀.₁₈₇₅Ge₀.₈₁₂₅ on Si(001)", "substrate": "Si", "face": "001", "method": "VASP. Each layer is strained to the substrate's lattice and relaxed in r²SCAN+rVV10. Its band edges are HSE06's, plus the shift that spin–orbit coupling gives the valence edge in r²SCAN. A superlattice of the two, relaxed in r²SCAN, lines them up. An alloy's conduction edge is the centre of its lowest unfolded valley. Its valence edge comes from the centre of its cell's three top levels, split again by the standard three-band formula, with its parents' calculated splitting under this strain and the cell's own strength of spin–orbit coupling.", "check_against_measurements": {"summary": "Against 19 measured junctions on (001), the barrier for holes missed by 0.10 eV on average, which passed narrowly. Most were measured by only one laboratory each, 17 have pure silicon as one side, and only three differ in tin, by up to 10%. The four barriers for electrons all join silicon to alloys with at most 35% germanium, so those in germanium-rich or tin alloys are unchecked, as are junctions of germanium with its tin alloys, the (110) face and the gaps.", "properties": {"barrier for holes": {"bar": "met", "least_change_taken_as_resolved": "0.2 eV"}, "barrier for electrons": {"bar": "missed, with only four measured junctions against the six needed, though those were 0.05 eV off on average", "least_change_taken_as_resolved": "0.2 eV"}}}, "limits": "The atoms are at rest and the interfaces abrupt. Each layer is taken as coherent and uniform, whether or not it could be grown so. This method's gaps are mostly too small, by up to about 0.3 eV in cubic III–V compounds, 0.5 in cubic II–VI ones and 0.9 in ZnO, so it can close a narrow gap that is really open. Against the centre of the top levels in cells of 256 atoms, in r²SCAN without spin–orbit coupling, an alloy's valence edge was mostly within 0.04 eV, but up to 0.12 too low in alloys of very unlike anions, whose highest, partly localised level lay up to 0.18 above it. The small cell also mixes the valleys, so the conduction edge can lie 0.3 eV above the cell's lowest level, and is then uncertain by about 0.1.", "definition": "A barrier is the step in energy that a carrier meets in passing from the first layer into the second, as the mean of the superlattice's two interfaces. For electrons it is the second layer's conduction edge less the first's, and for holes the first layer's valence edge less the second's.", "barriers_eV": {"HSE06": {"electrons": 0.298, "holes": -0.783}, "HSE06 with spin–orbit coupling": {"electrons": 0.298, "holes": -0.85}}, "alignment_as_calculated": "of type II, with electrons in the first layer and holes in the second, whose edges lie 0.27 eV apart", "first_layer": {"material": "Si", "cell": "four atoms", "unstrained_a_by_Vegards_law_A": 5.432, "mean_strain_in_plane_percent": 0.0, "strain_along_growth_axis_percent": 0.0, "mean_tensile_stress_in_plane_GPa": 0.0, "mean_bond_lengths_A": {"Si–Si": 2.352}, "band_gap_eV": {"HSE06": 1.138, "HSE06 with spin–orbit coupling": 1.123}, "HSE06_valleys_above_conduction_edge_eV": {"Δ": [-0.0, -0.0, 0.0], "X": [0.15, 0.15, 0.15], "L": [1.1, 1.1, 1.1, 1.1], "Γ": [2.18]}, "r2SCAN_splitting_of_top_two_valence_bands_eV": 0.0, "structure_before_relaxing": {"cell_A": [[3.841, 0.0, 0.0], [0.0, 3.841, 0.0], [0.0, 0.0, 5.432]], "symbols": ["Si", "Si", "Si", "Si"], "positions_A": [[0.0, 0.0, 0.679], [1.92, 0.0, 2.037], [1.92, 1.92, 3.395], [0.0, 1.92, 4.753]]}, "structure_after_relaxing": {"cell_A": [[3.841, 0.0, 0.0], [0.0, 3.841, 0.0], [0.0, 0.0, 5.432]], "symbols": ["Si", "Si", "Si", "Si"], "positions_A": [[0.0, 0.0, 0.679], [1.92, 0.0, 2.037], [1.92, 1.92, 3.395], [0.0, 1.92, 4.753]]}}, "second_layer": {"material": "Si0.1875Ge0.8125", "cell": "one special quasirandom structure of 32 atoms", "unstrained_a_by_Vegards_law_A": 5.609, "mean_strain_in_plane_percent": -3.16, "strain_along_growth_axis_percent": 2.18, "mean_tensile_stress_in_plane_GPa": -5.2, "mean_bond_lengths_A": {"Ge–Ge": 2.41, "Si–Ge": 2.373, "Si–Si": 2.335}, "band_gap_eV": {"HSE06": 0.654, "HSE06 with spin–orbit coupling": 0.571}, "HSE06_valleys_above_conduction_edge_eV": {"Δ": [0.0, 0.0, 0.49], "X": [0.15, 0.15, 0.58], "L": [0.29, 0.31, 0.31, 0.3], "Γ": [1.08]}, "splitting_of_top_two_valence_bands_from_its_parents_under_this_strain_eV": 0.134, "small_cells_own_highest_level_above_the_valence_edge_eV": 0.002, "structure_before_relaxing": {"cell_A": [[7.682, 0.0, 0.0], [0.0, 7.682, 0.0], [0.0, 0.0, 11.561]], "symbols": ["Ge", "Ge", "Si", "Ge", "Si", "Ge", "Ge", "Ge", "Ge", "Ge", "Ge", "Ge", "Si", "Ge", "Ge", "Ge", "Ge", "Si", "Ge", "Ge", "Ge", "Ge", "Ge", "Ge", "Ge", "Ge", "Si", "Ge", "Ge", "Si", "Ge", "Ge"], "positions_A": [[0.0, 0.0, 0.723], [1.92, 0.0, 2.168], [1.92, 1.92, 3.613], [0.0, 1.92, 5.058], [0.0, 0.0, 6.503], [1.92, 0.0, 7.948], [1.92, 1.92, 9.394], [0.0, 1.92, 10.839], [0.0, 3.841, 0.723], [1.92, 3.841, 2.168], [1.92, 5.762, 3.613], [0.0, 5.762, 5.058], [0.0, 3.841, 6.503], [1.92, 3.841, 7.948], [1.92, 5.762, 9.394], [0.0, 5.762, 10.839], [3.841, 0.0, 0.723], [5.762, 0.0, 2.168], [5.762, 1.92, 3.613], [3.841, 1.92, 5.058], [3.841, 0.0, 6.503], [5.762, 0.0, 7.948], [5.762, 1.92, 9.394], [3.841, 1.92, 10.839], [3.841, 3.841, 0.723], [5.762, 3.841, 2.168], [5.762, 5.762, 3.613], [3.841, 5.762, 5.058], [3.841, 3.841, 6.503], [5.762, 3.841, 7.948], [5.762, 5.762, 9.394], [3.841, 5.762, 10.839]]}, "structure_after_relaxing": {"cell_A": [[7.682, 0.0, 0.0], [0.0, 7.682, 0.0], [0.0, 0.0, 11.462]], "symbols": ["Ge", "Ge", "Si", "Ge", "Si", "Ge", "Ge", "Ge", "Ge", "Ge", "Ge", "Ge", "Si", "Ge", "Ge", "Ge", "Ge", "Si", "Ge", "Ge", "Ge", "Ge", "Ge", "Ge", "Ge", "Ge", "Si", "Ge", "Ge", "Si", "Ge", "Ge"], "positions_A": [[-0.03, -0.001, 0.745], [1.916, 0.026, 2.178], [1.909, 1.925, 3.601], [0.017, 1.922, 5.039], [-0.002, 0.0, 6.434], [1.893, -0.004, 7.85], [1.914, 1.916, 9.308], [-0.012, 1.918, 10.751], [-0.0, 3.841, 0.726], [1.915, 3.814, 2.177], [1.911, 5.757, 3.601], [-0.035, 5.761, 5.039], [-0.028, 3.841, 6.452], [1.895, 3.845, 7.852], [1.914, 5.766, 9.307], [-0.004, 5.763, 10.75], [3.872, -0.001, 0.748], [5.767, -0.025, 2.178], [5.771, 1.895, 3.572], [3.822, 1.922, 4.99], [3.841, 0.001, 6.434], [5.788, 0.004, 7.852], [5.768, 1.946, 9.279], [3.854, 1.918, 10.742], [3.841, 3.841, 0.728], [5.766, 3.867, 2.177], [5.772, 5.786, 3.574], [3.876, 5.761, 4.991], [3.872, 3.841, 6.451], [5.787, 3.837, 7.853], [5.768, 5.736, 9.278], [3.845, 5.763, 10.741]]}}, "superlattice_before_relaxing": {"cell_A": [[7.682, 0.0, 0.0], [0.0, 7.682, 0.0], [0.0, 0.0, 33.489]], "symbols": ["Si", "Si", "Si", "Si", "Si", "Si", "Si", "Si", "Si", "Si", "Si", "Si", "Si", "Si", "Si", "Si", "Si", "Si", "Si", "Si", "Si", "Si", "Si", "Si", "Si", "Si", "Si", "Si", "Si", "Si", "Si", "Si", "Si", "Si", "Si", "Si", "Si", "Si", "Si", "Si", "Si", "Si", "Si", "Si", "Si", "Si", "Si", "Si", "Ge", "Ge", "Si", "Ge", "Si", "Ge", "Ge", "Ge", "Ge", "Ge", "Ge", "Ge", "Si", "Ge", "Ge", "Ge", "Ge", "Si", "Ge", "Ge", "Ge", "Ge", "Ge", "Ge", "Ge", "Ge", "Si", "Ge", "Ge", "Si", "Ge", "Ge", "Ge", "Ge", "Si", "Ge", "Ge", "Ge", "Ge", "Ge", "Ge", "Si", "Ge", "Ge", "Ge", "Ge", "Si", "Ge"], "positions_A": [[0.0, 0.0, 0.679], [1.92, 0.0, 2.037], [1.92, 1.92, 3.395], [0.0, 1.92, 4.753], [0.0, 0.0, 6.111], [1.92, 0.0, 7.469], [1.92, 1.92, 8.827], [0.0, 1.92, 10.185], [0.0, 0.0, 11.543], [1.92, 0.0, 12.901], [1.92, 1.92, 14.259], [0.0, 1.92, 15.617], [0.0, 3.841, 0.679], [1.92, 3.841, 2.037], [1.92, 5.762, 3.395], [0.0, 5.762, 4.753], [0.0, 3.841, 6.111], [1.92, 3.841, 7.469], [1.92, 5.762, 8.827], [0.0, 5.762, 10.185], [0.0, 3.841, 11.543], [1.92, 3.841, 12.901], [1.92, 5.762, 14.259], [0.0, 5.762, 15.617], [3.841, 0.0, 0.679], [5.762, 0.0, 2.037], [5.762, 1.92, 3.395], [3.841, 1.92, 4.753], [3.841, 0.0, 6.111], [5.762, 0.0, 7.469], [5.762, 1.92, 8.827], [3.841, 1.92, 10.185], [3.841, 0.0, 11.543], [5.762, 0.0, 12.901], [5.762, 1.92, 14.259], [3.841, 1.92, 15.617], [3.841, 3.841, 0.679], [5.762, 3.841, 2.037], [5.762, 5.762, 3.395], [3.841, 5.762, 4.753], [3.841, 3.841, 6.111], [5.762, 3.841, 7.469], [5.762, 5.762, 8.827], [3.841, 5.762, 10.185], [3.841, 3.841, 11.543], [5.762, 3.841, 12.901], [5.762, 5.762, 14.259], [3.841, 5.762, 15.617], [7.652, 7.681, 17.041], [1.916, 0.026, 18.474], [1.909, 1.925, 19.897], [0.017, 1.922, 21.335], [7.68, 0.0, 22.73], [1.893, 7.678, 24.146], [1.914, 1.916, 25.604], [7.67, 1.918, 27.047], [7.682, 3.841, 17.022], [1.915, 3.814, 18.473], [1.911, 5.757, 19.897], [7.647, 5.761, 21.335], [7.654, 3.841, 22.748], [1.895, 3.845, 24.148], [1.914, 5.766, 25.603], [7.678, 5.763, 27.046], [3.872, 7.681, 17.044], [5.767, 7.657, 18.474], [5.771, 1.895, 19.868], [3.822, 1.922, 21.286], [3.841, 0.001, 22.73], [5.788, 0.004, 24.148], [5.768, 1.946, 25.575], [3.854, 1.918, 27.038], [3.841, 3.841, 17.024], [5.766, 3.867, 18.473], [5.772, 5.786, 19.87], [3.876, 5.761, 21.287], [3.872, 3.841, 22.747], [5.787, 3.837, 24.149], [5.768, 5.736, 25.574], [3.845, 5.763, 27.037], [7.652, 7.681, 28.503], [1.916, 0.026, 29.937], [1.909, 1.925, 31.359], [0.017, 1.922, 32.797], [7.682, 3.841, 28.484], [1.915, 3.814, 29.936], [1.911, 5.757, 31.359], [7.647, 5.761, 32.797], [3.872, 7.681, 28.506], [5.767, 7.657, 29.936], [5.771, 1.895, 31.331], [3.822, 1.922, 32.749], [3.841, 3.841, 28.486], [5.766, 3.867, 29.935], [5.772, 5.786, 31.332], [3.876, 5.761, 32.749]]}, "superlattice_after_relaxing": {"cell_A": [[7.682, 0.0, 0.0], [0.0, 7.682, 0.0], [0.0, 0.0, 33.489]], "symbols": ["Si", "Si", "Si", "Si", "Si", "Si", "Si", "Si", "Si", "Si", "Si", "Si", "Si", "Si", "Si", "Si", "Si", "Si", "Si", "Si", "Si", "Si", "Si", "Si", "Si", "Si", "Si", "Si", "Si", "Si", "Si", "Si", "Si", "Si", "Si", "Si", "Si", "Si", "Si", "Si", "Si", "Si", "Si", "Si", "Si", "Si", "Si", "Si", "Ge", "Ge", "Si", "Ge", "Si", "Ge", "Ge", "Ge", "Ge", "Ge", "Ge", "Ge", "Si", "Ge", "Ge", "Ge", "Ge", "Si", "Ge", "Ge", "Ge", "Ge", "Ge", "Ge", "Ge", "Ge", "Si", "Ge", "Ge", "Si", "Ge", "Ge", "Ge", "Ge", "Si", "Ge", "Ge", "Ge", "Ge", "Ge", "Ge", "Si", "Ge", "Ge", "Ge", "Ge", "Si", "Ge"], "positions_A": [[-0.001, 0.001, 0.703], [1.922, -0.005, 2.048], [1.921, 1.923, 3.397], [0.002, 1.921, 4.76], [0.0, 0.0, 6.116], [1.92, -0.0, 7.474], [1.92, 1.921, 8.83], [0.0, 1.921, 10.189], [-0.0, -0.0, 11.544], [1.921, 0.001, 12.9], [1.922, 1.913, 14.269], [-0.009, 1.913, 15.606], [-0.006, 3.842, 0.693], [1.922, 3.847, 2.038], [1.921, 5.76, 3.406], [-0.001, 5.761, 4.759], [0.0, 3.841, 6.117], [1.92, 3.841, 7.474], [1.92, 5.761, 8.83], [0.001, 5.76, 10.189], [0.001, 3.841, 11.548], [1.921, 3.839, 12.911], [1.922, 5.768, 14.26], [0.002, 5.767, 15.606], [3.842, 0.001, 0.7], [5.76, 0.006, 2.051], [5.761, 1.921, 3.41], [3.838, 1.921, 4.76], [3.84, 0.0, 6.116], [5.762, 0.0, 7.473], [5.762, 1.921, 8.831], [3.84, 1.921, 10.187], [3.841, -0.0, 11.542], [5.76, -0.002, 12.899], [5.759, 1.919, 14.252], [3.85, 1.913, 15.615], [3.847, 3.842, 0.69], [5.76, 3.836, 2.049], [5.761, 5.762, 3.401], [3.842, 5.761, 4.76], [3.84, 3.841, 6.117], [5.762, 3.841, 7.473], [5.762, 5.761, 8.831], [3.84, 5.76, 10.187], [3.839, 3.841, 11.546], [5.76, 3.842, 12.901], [5.759, 5.762, 14.261], [3.839, 5.767, 15.615], [7.657, 7.681, 17.019], [1.913, 0.026, 18.469], [1.907, 1.926, 19.886], [0.016, 1.923, 21.326], [7.68, 0.001, 22.721], [1.892, 7.678, 24.14], [1.913, 1.916, 25.6], [7.669, 1.919, 27.048], [7.681, 3.84, 16.99], [1.912, 3.814, 18.458], [1.909, 5.756, 19.887], [7.646, 5.76, 21.326], [7.653, 3.841, 22.741], [1.894, 3.845, 24.143], [1.913, 5.766, 25.6], [7.677, 5.762, 27.048], [3.866, 7.681, 17.033], [5.769, 7.657, 18.457], [5.772, 1.895, 19.854], [3.822, 1.924, 21.274], [3.841, 0.001, 22.719], [5.788, 0.004, 24.141], [5.771, 1.947, 25.57], [3.856, 1.918, 27.033], [3.84, 3.84, 17.004], [5.769, 3.868, 18.455], [5.774, 5.786, 19.855], [3.877, 5.76, 21.274], [3.873, 3.841, 22.74], [5.788, 3.837, 24.143], [5.77, 5.735, 25.57], [3.847, 5.763, 27.033], [7.65, 7.681, 28.508], [1.922, 0.027, 29.933], [1.921, 1.917, 31.36], [0.022, 1.916, 32.784], [7.682, 3.841, 28.492], [1.922, 3.814, 29.943], [1.922, 5.765, 31.361], [7.651, 5.767, 32.784], [3.875, 7.681, 28.501], [5.762, 7.657, 29.941], [5.761, 1.894, 31.338], [3.82, 1.916, 32.781], [3.842, 3.841, 28.484], [5.761, 3.869, 29.942], [5.762, 5.787, 31.34], [3.874, 5.768, 32.782]]}, "run_times": ["r²SCAN+rVV10 relaxation of a strained layer in VASP, 2 runs (4 to 32 atoms): 43 to 2,044 s each on 16 vCPUs (AMD EPYC).", "r²SCAN and HSE06 levels of a strained layer in VASP, 2 runs (4 to 32 atoms): 32 to 4,023 s each on 16 vCPUs (AMD EPYC, Intel Xeon).", "r²SCAN levels of a strained layer, without and with spin–orbit coupling, in VASP, 2 runs (4 to 32 atoms): 29 to 512 s each on 16 vCPUs (AMD EPYC, Intel Xeon).", "r²SCAN relaxation of the superlattice in VASP (96 atoms): 653 s on 60 vCPUs (Intel Xeon)."]}